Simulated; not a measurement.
{"formula": "CuI", "space_group": "F-43m", "property": "a first look at the phonon spectrum and its stability", "method": {"name": "harmonic phonons in a learned potential, starting from the crystal as relaxed in r²SCAN+rVV10", "program": "the learned potential PET-MAD", "settings": {"potential": "PET-MAD"}, "run_in": "PET-MAD", "by_quantity": ["standard entropy: PET-MAD, harmonic, on a structure that the potential relaxed and DFT didn't, at 298 K", "heat capacity: PET-MAD, harmonic, at constant volume, on a structure that the potential relaxed and DFT didn't, at 298 K", "highest phonon at Γ without LO–TO splitting: PET-MAD, harmonic, on a structure that the potential relaxed and DFT didn't"], "in_general": "The potential, and not DFT, relaxes the crystal. Force constants come from moving each atom in a supercell. A potential has no electric fields or spins, so the LO–TO splitting is missing. In PET-MAD, 14 of 217 non-magnetic crystals known at room temperature have imaginary modes, and nine in ten of the stable ones' entropies lie within 8% of measured ones (CRC Handbook; Robie and Hemingway, 1995). The potential gives the forces, and no DFT is run. Our own scripts relax the crystal, and find the force constants and frequencies at the calculated wavevectors. phonopy interpolates, and the scripts sum over its modes."}, "notes": ["Harmonic phonons in the learned potential PET-MAD, which learned r²SCAN, from moving each atom in a supercell at least 20 Å across. The potential itself relaxed the crystal, to 27.15 Å³ per atom, and every value here is for that structure, which DFT didn't relax. The potential has no electric fields, so a polar insulator's LO–TO splitting is missing, and the top of its spectrum may be too low.", "Dispersion: every mode's frequency in cm⁻¹ along three lines from Γ, in the reciprocal axes of the conventional cell, up to the wave that doubles the primitive cell. A point with * is interpolated."], "values": {"has_no_imaginary_phonon_by_a_learned_potential": true, "lowest_optical_phonon_at_Γ_(negative_if_imaginary)_by_a_learned_potential_in_cm⁻¹": 135, "highest_phonon_at_Γ_without_the_LO_shift_by_a_learned_potential_in_cm⁻¹": 135, "lowest_phonon_among_the_waves_that_double_the_cell_(negative_if_imaginary)_by_a_learned_potential_in_cm⁻¹": 41, "most_imaginary_phonon_(negative_or_0_if_there_is_none)_by_a_learned_potential_in_cm⁻¹": 0, "top_of_the_phonon_spectrum_by_a_learned_potential_in_cm⁻¹": 158, "mean_phonon_frequency_by_a_learned_potential_in_cm⁻¹": 108, "ratio_of_the_lowest_phonon_gap's_upper_edge_to_its_lower_(1_if_there_is_no_gap)_by_a_learned_potential": 1, "zero-point_energy_by_a_learned_potential_in_meV_per_atom": 20.1, "vibrational_entropy_at_298_K_by_a_learned_potential_in_J/(K·mol_of_atoms)": 44.4, "harmonic_heat_capacity_at_298_K_by_a_learned_potential_in_J/(K·mol_of_atoms)": 24.3}, "structure": {"cell": {"a": 5.981}, "sites": [["Cu", "4a", 0, 0, 0], ["I", "4c", 0.25, 0.25, 0.25]], "relaxed_in": "r²SCAN+rVV10", "starting_structure": "a measured one from the Crystallography Open Database"}, "notes_on_the_results": {"notes": ["Stability: no mode is imaginary at the wavevectors that were calculated, and the interpolation finds none between them, though it can miss a weak instability to a uniform strain.", "At Γ the optical modes are at 135 (×3) cm⁻¹. The whole spectrum's top is 158 cm⁻¹.", "On the zone's boundary, where a wave doubles the cell, the lowest mode at each point is 41 cm⁻¹ at L and 57 cm⁻¹ at X. The softest has 60% of its kinetic energy on I and 40% on Cu, and moves the atoms mostly across the wavevector. Cu moves furthest.", "The spectrum has no gap wider than 6 cm⁻¹.", "The mean frequency is 108 cm⁻¹. By element it is 113 for Cu and 104 for I. At 298 K the root-mean-square displacement along one axis is 0.145 Å for Cu and 0.118 Å for I.", "The zero-point energy is 20.1 meV per atom, and the vibrational free energy, with it, is −58 meV per atom at 298 K, −227 at 600 K and −511 at 1000 K. At 298 K the entropy is 44.4 and the heat capacity at constant volume 24.3 J/(K·mol of atoms), which is 97% of 3R. These leave out anharmonicity, thermal expansion and any part of the electrons or spins.", "Along (ζ, 0, 0), ζ = 0: 0 (×3), 135 (×3); ζ = 1/4*: 27 (×2), 43, 140 (×2), 143; ζ = 1/2: 45 (×2), 82, 147, 149 (×2); ζ = 3/4*: 54 (×2), 111, 140, 155 (×2); ζ = 1: 57 (×2), 128, 129, 156 (×2).", "Along (ζ, ζ, 0), ζ = 0: as above; ζ = 1/4: 23, 37, 64, 140, 142, 151; ζ = 1/2: 42, 62, 103, 145, 149, 155; ζ = 3/4: 54, 67, 121, 136, 154, 157; ζ = 1: 57 (×2), 128, 129, 156 (×2).", "Along (ζ, ζ, ζ), ζ = 0: as above; ζ = 1/8*: 18 (×2), 43, 138 (×2), 144; ζ = 1/4*: 31 (×2), 79, 143 (×2), 153; ζ = 3/8*: 39 (×2), 103, 145 (×2), 153; ζ = 1/2: 41 (×2), 110, 146 (×2), 154."]}, "run_times": {"this_calculation": ["The learned potential PET-MAD, relaxation, and finite-displacement phonons in a supercell (256 atoms, 12 displacements): 19 s on 4 vCPUs (AMD EPYC).", "phonopy, phonon spectrum and thermal properties from given force constants (2 atoms): 2 s on 4 vCPUs (AMD EPYC).", "phonopy, phonon dispersion from given force constants (2 atoms): 2 s on 4 vCPUs (AMD EPYC).", "Together these used 92 vCPU-seconds."]}}